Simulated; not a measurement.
{"formula": "AcAlTeO6", "space_group": "P-31c", "property": "refractive index and optical absorption", "method": {"name": "r²SCAN by independent particles, moved to HSE06's gap, without excitons, local fields, phonons or spin–orbit coupling", "program": "dft", "known_error": "In our tests on 54 crystals with direct gaps over 1.2 eV, it missed the refractive index measured below the gap by 3% on average, while Abbe numbers were about a quarter too high, and absorption near the edge was often only half the measured."}, "notes": ["If p, d or f levels of Te form a band edge, spin–orbit coupling mixes them, which can brighten a weak or forbidden transition, though not one that parity forbids.", "The remaining notes are on the crystal's structure and ground state.", "The gap in r²SCAN is typically 20 to 30% too narrow, by our tests."], "caution": "Some of these results are doubtful; see the notes after them.", "structure": {"cell": {"a": 5.098, "c": 10.836}, "sites": [["Al", "2c", "1/3", "2/3", 0.25], ["Ac", "2b", 0, 0, 0], ["Te", "2d", "2/3", "1/3", 0.25], ["O", "12i", 0.0015, 0.3828, 0.1504]], "relaxed_in": "r²SCAN", "starting_structure": "a calculated one from the Alexandria database"}, "values": {"refractive_index_at_long_wavelengths": 1.81, "electronic_permittivity": 3.29, "refractive_index_at_589_nm": 1.84, "refractive_index_at_589_nm_by_polarisation": {"across c": 1.84, "along c": 1.83}, "birefringence_at_long_wavelengths": 0.007, "birefringence_at_589_nm": 0.008, "abbe_number": 53, "onset_of_direct_absorption_at_1_per_μm_eV": 5.84, "onset_above_band_gap_eV": 0.54, "onset_of_direct_absorption_at_10_per_μm_eV": 6.19, "direct_absorption_at_589_nm_per_μm": 0, "efficiency_of_an_ideal_solar_cell_0.5_μm_thick_by_direct_absorption_percent": 0.0}, "ground_state": {"method": "r²SCAN", "program": "dft", "energy_above_hull_meV_per_atom": 0, "magnetic_order": "none"}, "notes_on_the_results": {"notes": ["Every transition is moved up by 1.12 eV, which makes the least direct gap 5.53 eV, as in HSE06. The band gap in HSE06 is 5.31 eV, and without phonons nothing is absorbed between the two.", "The transition across r²SCAN's least direct gap, at Γ, is weak: its Kane energy 2|p|²/m is 0.04 eV, as a mean over polarisations (0.06 across c and 0.00 along c). That is summed over the 2 transitions within about 0.03 eV of the lowest. The first transition at that point whose mean Kane energy is 1 eV or more lies 0.19 eV higher.", "Direct absorption that is under 1 per μm, but can still matter in a thick piece, begins at the least direct gap of 5.53 eV.", "The polarisations' onsets lie close together: their spread, from where one reaches 1 per μm to where all do, is 0.01 eV.", "Up to 13 eV, the mean ε₂, smoothed by 0.1 eV, has peaks of 2.4 at 6.7 eV and 6.3 at 11.0 eV.", "Spin–orbit coupling, which is left out, narrows the least direct gap by 0.11 eV, and may move the onsets by as much.", "The onsets share the error of HSE06's gap. In our tests on crystals other than halides to which it gave 4 to 6 eV, HSE06 missed 14 measured band gaps by 0.4 eV on average, nearly always too narrow, and 28 edges of absorption by as much, either way."]}, "run_times": {"this_property": ["HSE06 single point (18 atoms, 32 k-points): 37 s on 16 vCPUs (Intel Xeon).", "r²SCAN single point with independent-particle optics, 2 runs (18 atoms, 75 k-points): 32 s (1 k-point for the optics, 55 empty bands) and 10 min (78 empty bands, k·p interpolation between the k-points) on 4 vCPUs (Intel Xeon).", "Together these used 52 vCPU-minutes."]}}